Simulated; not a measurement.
{"formula": "Hf4Pd15Al", "space_group": "P4/mmm", "property": "optical response and colour of a metal", "method": {"name": "r²SCAN", "program": "dft", "known_error": "In our tests on 21 metals, its reflectance near 633 nm missed the measured one by 4 percentage points in the median, but by 19 to 28 in copper, TiN and AuAl₂, and in an earlier test by 38 in VN."}, "notes": ["The spectrum is that of independent particles, without local fields or spin–orbit coupling. The free electrons' damping isn't calculated, but taken as 0.1 eV. The transitions between bands are smeared by 0.1 eV, and their lifetimes, which would smooth peaks and dips, are left out.", "A reflectance is a flat surface's at normal incidence, and the colour is that of its mirror reflection in daylight. They and ε are means over polarisations. The film is free-standing and has that mean ε, and the sunlight is AM1.5G. The sphere is far smaller than the wavelength, and a value for a range is a mean over photon energy.", "The lowest plasmon is taken as the first energy at which ε₁ rises through zero with an ε₂ under 2, or under 5 if that zero is sharp. The strongest peak of energy loss can lie far higher. Over 8 eV ε₁ often grazes zero, so the plasmon can be many eV wide, and another zero could have counted. Its energy hasn't been tested against measurement."], "structure": {"cell": {"a": 3.964, "c": 19.757}, "sites": [["Hf", "2g", 0, 0, 0.1935], ["Hf", "2g", 0, 0, 0.398], ["Pd", "1c", 0.5, 0.5, 0], ["Pd", "2e", 0, 0.5, 0.5], ["Pd", "2h", 0.5, 0.5, 0.1979], ["Pd", "2h", 0.5, 0.5, 0.3996], ["Pd", "4i", 0, 0.5, 0.0966], ["Pd", "4i", 0, 0.5, 0.2986], ["Al", "1a", 0, 0, 0]], "relaxed_in": "r²SCAN", "starting_structure": "a guess, made by putting other elements into another crystal's structure, and relaxing or resizing it with learned potentials"}, "values": {"unscreened_plasma_energy_of_free_electrons_eV": 2.58, "least_unscreened_plasma_energy_over_polarisations_eV": 2.13, "polarisation_of_plasmon_and_onset": "across c", "lowest_plasmon_eV": 9.64, "interband_onset_eV": null, "reflectance_percent": {"450 nm": 63, "550 nm": 61, "633 nm": 57, "650 nm": 57}, "permittivity_at_633_nm": {"ε1": 25, "ε2": 33}, "interband_ε2": {"0.5 eV": 23, "0.75 eV": 12, "1 eV": 11, "1.25 eV": 13, "1.5 eV": 20, "2 eV": 34, "3 eV": 22, "5 eV": 8.1}, "colour_CIELAB": {"L*": 82, "a*": -2, "b*": -2, "C*": 3}, "sunlight_absorbed_by_an_opaque_piece_percent": 45, "daylight_through_a_10_nm_film_percent": 10, "width_of_hyperbolic_range_eV": 0.0, "absorption_of_a_small_sphere_in_water_um2_per_um3": {"400 to 700 nm": 7.5, "700 to 1350 nm": 1.9}, "mean_interband_ε2_from_800_to_2500_nm": 15}, "ground_state": {"method": "r²SCAN", "program": "dft", "energy_above_hull_meV_per_atom": 0, "magnetic_order": "none"}, "notes_on_the_results": {"notes": ["The free electrons' plasma energy is 2.58 eV (2.8 across c and 2.1 along c). The plasmon is given for light polarised across c, where the crystal conducts best. That polarisation's ε₁ first rises through zero at 0.48 eV, but with an ε₂ of 17 that is too damped to count as a plasmon. The lowest zero that is sharp, or has little loss, is the plasmon at 9.64 eV.", "Up to 8 eV, the mean ε₂ of the transitions between bands has local peaks of 41 at 2.3 eV and 17 at 4.0 eV. For light polarised across c, the ε₂ of the transitions between bands is already over 1 at 0.3 eV, the lowest energy that is looked at, so no onset is given. A clear window, in which it stays under 1 just above the plasmon, is looked for only where the plasmon lies under 5 eV.", "The absorption of a small sphere of it in water has no strong, clear peak between 0.5 and 5 eV, but rises to 65 μm² per μm³ by 5 eV. The sphere's plasmon needs ε₁ near −3.5 and a small ε₂.", "From 0.3 eV, the lowest energy that is looked at, to 0.48 eV, ε₁ is negative for one polarisation and positive for another. But to count as hyperbolic it has to be larger in size than ε₂ in both, and no such range is 0.05 eV wide. Within that stretch it comes nearest at 0.40 eV, where ε is −17 + 22i across c and 23 + 39i along c."]}, "run_times": {"this_property": ["r²SCAN single point with independent-particle optics (20 atoms, 256 k-points, 128-point k-mesh for the optics, 378 bands, k·p interpolation between the k-points): 12 min on 4 vCPUs (Intel Xeon)."]}}